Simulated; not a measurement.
{"formula": "RbAg2MnCl6", "space_group": "P-1", "property": "magnetic ground state among collinear orders", "method": {"name": "r²SCAN+U+rVV10 (U = 1.7 eV on Mn)", "program": "dft", "known_error": "On oxides and halides with a U in our tests, it told rightly whether a magnet has a net moment or is an antiferromagnet in 158 of 184, missed measured ordered moments by 0.3 μB on average, and gave an order to 10 of 11 that really have none. Its competing phases and elements may have used any of our builds. Put on one zero, their energies agreed within 0.13 meV per atom in nine of ten, but about one magnetic run in fifty ended in another state."}, "notes": ["The moments are spins alone, and a site's is that within a sphere whose radius is about 0.4 of its atom's shortest bond.", "A label such as Cl1 counts that element's sites, in the structure's order.", "In our tests on five chlorides and bromides, the gap in r²SCAN with a U was up to 1.5 eV too narrow."], "caution": "Some of these results are doubtful; see the notes after them.", "structure": {"cell": {"a": 6.485, "b": 6.472, "c": 8.51, "alpha": 88.1, "beta": 113.81, "gamma": 117.04}, "sites": [["Rb", "1a", 0, 0, 0], ["Ag", "2i", 0.3379, 0.1778, 0.5077], ["Mn", "1g", 0, 0.5, 0.5], ["Cl", "2i", 0.1674, 0.4232, 0.3014], ["Cl", "2i", 0.1542, 0.2568, 0.6987], ["Cl", "2i", 0.4425, 0.8722, 0.6756]], "relaxed_in": "r²SCAN+U+rVV10 (U = 1.7 eV on Mn)", "starting_structure": "a calculated one from the Alexandria database"}, "values": {"magnetic_order": "antiferromagnetic", "kind_of_order_is_decided_in_this_method": true, "net_moment_μB_per_formula_unit": 0.0, "site_moments_μB": {"Ag": [0.21, -0.21], "Mn": [4.46, -4.46], "Cl1": [0.09, -0.09], "Cl2": [0.09, -0.09]}, "list_of_orders": [{"order": "the ground state's order (spins opposed in half of the Mn–Mn pairs at 6.48 Å and none at 8.36 Å)", "energy_meV_per_magnetic_atom": -5.4}, {"order": "spins opposed in half of the Mn–Mn pairs at 6.48 Å and all at 8.36 Å", "energy_meV_per_magnetic_atom": -5.2}, {"order": "spins opposed in all of the Mn–Mn pairs at 6.48 Å and all at 8.36 Å", "energy_meV_per_magnetic_atom": -3.8}, {"order": "spins opposed in all of the Mn–Mn pairs at 6.48 Å and none at 8.36 Å", "energy_meV_per_magnetic_atom": -3.6}, {"order": "parallel spins", "energy_meV_per_magnetic_atom": 0}]}, "ground_state": {"method": "r²SCAN+U+rVV10", "program": "dft", "energy_above_hull_meV_per_atom": 62}, "notes_on_the_results": {"notes": ["By their coarse meshes of k-points, the list's energies can be several meV off.", "The crystal's relaxation moved far from the starting structure.", "Spins are opposed in half of the Mn–Mn pairs at 6.48 Å and in all at 6.77 Å. The spins form alternating (010) layers, 5.7 Å apart. With its spins parallel, the net moment is 4.00 μB per formula unit, which counts the spin outside the spheres too.", "This is the lowest state found from 21 collinear starts. The list's distances and energies, per Mn, are from rougher runs with fewer k-points, on the structure relaxed from parallel spins. With the full k-points, and relaxed only where that promised a gain, this state lies 5.0 meV per Mn below parallel spins. Relaxing this order promised next to no gain, so its structure is the one to which the parallel start relaxed. The list leaves out further states, from +0.3 up.", "The electrons with a U may settle in several states, and this is the lowest that a search found in this cell."]}}